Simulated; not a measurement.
{"formula": "MoOF2", "space_group": "I4/m", "property": "Bader charges", "method": {"name": "r²SCAN+U (U = 2.7 eV on Mo), with Bader's analysis of the density", "program": "our DFT code", "known_error": "In our tests on over 100 crystals, our DFT code's and VASP's mean charges of an element differed by 0.01 e in the median, and by about 0.3 e at most, in perchlorates, where our DFT code's match a calculation with all the electrons."}, "notes": ["Sites are numbered by element in the order of the structure's list, and are given only where an element's atoms differ by 0.05 e or more.", "A Bader charge is not an oxidation state: in a salt it's usually smaller, and in an alloy it also counts how the atoms share the space.", "Our own script averages the atoms' charges, and gives any maximum of the density on a bond between two like atoms of a non-metal or metalloid to those atoms.", "The remaining notes are on the crystal's structure and ground state.", "The gap in r²SCAN+U may be too narrow, but a U on Mo or W can also open a gap in a crystal that is really a metal.", "r²SCAN+U can choose the wrong magnetic order, or give one to a crystal that really has none."], "values": {"mean_charges_e": {"Mo": 2.5, "O": -1.04, "F": -0.73}, "charges_of_unlike_sites_e": {"Mo1": 2.71, "Mo2": 2.29}, "mean_basin_volumes_Å3": {"Mo": 11.2, "O": 16.5, "F": 14.7}}, "structure": {"cell": {"a": 5.618, "c": 7.635}, "sites": [["Mo", "2a", 0, 0, 0], ["Mo", "2b", 0, 0, 0.5], ["O", "4e", 0, 0, 0.2374], ["F", "8h", 0.1835, 0.3111, 0]], "relaxed_in": "r²SCAN+U (U = 2.7 eV on Mo)", "starting_structure": "a calculated one, made by putting other elements into a structure from the Materials Project or the Crystallography Open Database and relaxing it with the learned potential PET-OMat"}, "ground_state": {"method": "r²SCAN+U", "program": "our DFT code", "energy_above_hull_meV_per_atom": 25, "magnetic_order": "antiferromagnetic"}, "notes_on_the_results": {"notes": ["The basins leave out 5% of the cell, where the density is under 0.001 electrons per bohr³.", "The remaining notes are on the crystal's structure and ground state.", "The crystal's relaxation began in space group I4/mcm with 8 atoms in the primitive cell, and didn't keep that symmetry.", "Its ground state comes from a second relaxation, in which the O atoms of its straight chains began nearer to every second metal ion. That ends lower than the starting structure does, whose symmetry keeps those ions alike.", "The crystal is very soft against one strain, or unstable, and these values are for it with its symmetry kept."]}, "run_times": {"this_property": ["Our DFT code, r²SCAN+U single point with Bader charges (16 atoms, 150 k-points, spin-polarised): 22 s on 16 vCPUs (Intel Xeon)."]}}